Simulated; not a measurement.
{"formula": "LaGaOSe2", "space_group": "Pca2_1", "property": "Bader charges", "method": {"name": "r²SCAN, with Bader's analysis of the density", "program": "our DFT code", "known_error": "In our tests on over 100 crystals, our DFT code's and VASP's mean charges of an element differed by 0.01 e in the median, and by about 0.3 e at most, in perchlorates, where our DFT code's match a calculation with all the electrons."}, "notes": ["Sites are numbered by element in the order of the structure's list, and are given only where an element's atoms differ by 0.05 e or more.", "A Bader charge is not an oxidation state: in a salt it's usually smaller, and in an alloy it also counts how the atoms share the space.", "Our own script averages the atoms' charges, and gives any maximum of the density on a bond between two like atoms of a non-metal or metalloid to those atoms.", "The remaining notes are on the crystal's structure and ground state.", "The gap in r²SCAN is typically 20 to 30% too narrow, by our tests."], "structure": {"cell": {"a": 6, "b": 12.294, "c": 5.978}, "sites": [["La", "4a", 0.0025, 0.0953, 0], ["Ga", "4a", 0.0787, 0.3985, 0.4099], ["O", "4a", 0.2507, 0.9986, 0.7469], ["Se", "4a", 0.0068, 0.7795, 1.0021], ["Se", "4a", 0.0279, 0.4155, 1.0062]], "relaxed_in": "r²SCAN", "starting_structure": "a calculated one from the Materials Project"}, "values": {"mean_charges_e": {"La": 2.08, "Ga": 1.08, "O": -1.35, "Se": -0.9}, "charges_of_unlike_sites_e": {"Se1": -1.02, "Se2": -0.78}, "mean_basin_volumes_Å3": {"La": 20.2, "Ga": 13.7, "O": 13.6, "Se": 31.4}}, "ground_state": {"method": "r²SCAN", "program": "our DFT code", "energy_above_hull_meV_per_atom": 0, "magnetic_order": "none"}, "run_times": {"this_property": ["Our DFT code, r²SCAN single point with Bader charges (20 atoms, 100 k-points): 72 s on 4 vCPUs (AMD EPYC)."]}}